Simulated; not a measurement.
{"formula": "Fe3OF5", "space_group": "P2_1", "property": "magnetic ground state among collinear orders", "method": {"name": "r²SCAN+U (U = 2.5 eV on Fe)", "program": "dft", "known_error": "On oxides and halides with a U in our tests, it told rightly whether a magnet has a net moment or is an antiferromagnet in 158 of 184, missed measured ordered moments by 0.3 μB on average, and gave an order to 10 of 11 that really have none. Its competing phases and elements may have used any of our builds. Put on one zero, their energies agreed within 0.13 meV per atom in nine of ten, but about one magnetic run in fifty ended in another state."}, "notes": ["The moments are spins alone, and a site's is that within a sphere whose radius is about 0.4 of its atom's shortest bond.", "A label such as Fe1 counts that element's sites, in the structure's order.", "In our tests on five chlorides and bromides, the gap in r²SCAN with a U was up to 1.5 eV too narrow. We have tested no fluoride, whose gap may be several eV too narrow."], "caution": "Some of these results are doubtful; see the notes after them.", "values": {"magnetic_order": "antiferromagnetic", "kind_of_order_is_decided_in_this_method": true, "net_moment_μB_per_formula_unit": 0.0, "site_moments_μB": {"Fe1": [3.82, -3.82], "Fe2": [3.41, -3.41], "Fe3": [3.34, -3.34], "O": [0.18, -0.18], "F3": [0.04, -0.04], "F5": [0.08, -0.08]}, "list_of_orders": [{"order": "the ground state's order (spins opposed in all of the Fe1–Fe2 pairs at 3.03 Å, none of the Fe1–Fe3 pairs at 3.32 Å, none of the Fe2–Fe3 pairs at 3.35 Å, all of the Fe1–Fe3 pairs at 3.49 Å, all at 3.71 Å and all of the Fe1–Fe1 pairs at 3.75 Å)", "energy_meV_per_magnetic_atom": -81}, {"order": "spins opposed in none of the Fe1–Fe2 pairs at 3.03 Å, none of the Fe1–Fe3 pairs at 3.32 Å, none of the Fe2–Fe3 pairs at 3.35 Å, all of the Fe1–Fe3 pairs at 3.49 Å, all at 3.71 Å and all of the Fe1–Fe1 pairs at 3.75 Å", "energy_meV_per_magnetic_atom": -78}, {"order": "spins opposed in all of the Fe1–Fe2 pairs at 3.03 Å, none of the Fe1–Fe3 pairs at 3.32 Å, all of the Fe2–Fe3 pairs at 3.35 Å, all of the Fe1–Fe3 pairs at 3.49 Å, half at 3.71 Å and all of the Fe1–Fe1 pairs at 3.75 Å", "energy_meV_per_magnetic_atom": -76}, {"order": "parallel spins", "energy_meV_per_magnetic_atom": 0}]}, "structure": {"cell": {"a": 5.69, "b": 4.686, "c": 7.981, "beta": 91.12}, "sites": [["Fe", "2a", 0.0665, 0, 0.3258], ["Fe", "2a", 0.2566, 0.4903, 0.9852], ["Fe", "2a", 0.4053, 0.9566, 0.6669], ["O", "2a", 0.1977, 0.6705, 0.7548], ["F", "2a", 0.0616, 0.7654, 0.1156], ["F", "2a", 0.1091, 0.1878, 0.5505], ["F", "2a", 0.2892, 0.2666, 0.2276], ["F", "2a", 0.3714, 0.7799, 0.4155], ["F", "2a", 0.443, 0.1649, 0.9014]], "relaxed_in": "r²SCAN+U (U = 2.5 eV on Fe)", "starting_structure": "a calculated one from the Alexandria database"}, "ground_state": {"method": "r²SCAN+U", "program": "dft", "energy_above_hull_meV_per_atom": 44}, "notes_on_the_results": {"notes": ["By their coarse meshes of k-points, the list's energies can be several meV off.", "Another structure of this formula, one from the Materials Project in space group C2/m, lies 30 meV per atom below the crystal.", "Spins are opposed in all of the Fe1–Fe2 pairs at 3.06 Å and in none of the Fe1–Fe3 pairs at 3.31 Å. The pairs that F bridges at over 140° are Fe–F–Fe at 3.79 Å (142°), all opposed.", "This is the lowest state found from 46 collinear starts. The list's distances and energies, per Fe, are from rougher runs with fewer k-points, on the structure relaxed from parallel spins. With the two compared states relaxed and with the full k-points, this state lies 86 meV per Fe below parallel spins. The list leaves out further states, from −75 up.", "The electrons with a U may settle in several states, and this is the lowest that a search found in this cell."]}}